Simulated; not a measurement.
{"formula": "La3MgBi5", "space_group": "P6_3/mcm", "property": "optical response and colour of a metal", "method": {"name": "r²SCAN+rVV10", "program": "dft", "known_error": "In our tests on 21 metals, its reflectance near 633 nm missed the measured one by 4 percentage points in the median, but by 19 to 28 in copper, TiN and AuAl₂, and in an earlier test by 38 in VN."}, "notes": ["The spectrum is that of independent particles, without local fields or spin–orbit coupling. The free electrons' damping isn't calculated, but taken as 0.1 eV. The transitions between bands are smeared by 0.1 eV, and their lifetimes, which would smooth peaks and dips, are left out.", "A reflectance is a flat surface's at normal incidence, and the colour is that of its mirror reflection in daylight. They and ε are means over polarisations. The film is free-standing and has that mean ε, and the sunlight is AM1.5G. The sphere is far smaller than the wavelength, and a value for a range is a mean over photon energy.", "r²SCAN+rVV10 misplaces the f levels of La, so the transitions from or to them are unreliable.", "The lowest plasmon is taken as the first energy at which ε₁ rises through zero with an ε₂ under 2, or under 5 if that zero is sharp. The strongest peak of energy loss can lie far higher. Over 8 eV ε₁ often grazes zero, so the plasmon can be many eV wide, and another zero could have counted. Its energy hasn't been tested against measurement."], "values": {"unscreened_plasma_energy_of_free_electrons_eV": 2.74, "least_unscreened_plasma_energy_over_polarisations_eV": 2.42, "polarisation_of_plasmon_and_onset": "along c", "lowest_plasmon_eV": 13.4, "interband_onset_eV": null, "reflectance_percent": {"450 nm": 50, "550 nm": 50, "633 nm": 50, "650 nm": 50}, "permittivity_at_633_nm": {"ε1": 7.1, "ε2": 19}, "interband_ε2": {"0.5 eV": 53, "0.75 eV": 38, "1 eV": 18, "1.25 eV": 16, "1.5 eV": 17, "2 eV": 20, "3 eV": 16, "5 eV": 7.7}, "colour_CIELAB": {"L*": 76, "a*": 0, "b*": 0, "C*": 0}, "sunlight_absorbed_by_an_opaque_piece_percent": 47, "daylight_through_a_10_nm_film_percent": 23, "width_of_hyperbolic_range_eV": 0.0, "absorption_of_a_small_sphere_in_water_um2_per_um3": {"400 to 700 nm": 13, "700 to 1350 nm": 6.3}, "mean_interband_ε2_from_800_to_2500_nm": 26}, "structure": {"cell": {"a": 9.807, "c": 6.537}, "sites": [["La", "6g", 0.38, 0, 0.25], ["Mg", "2b", 0, 0, 0], ["Bi", "4d", "1/3", "2/3", 0], ["Bi", "6g", 0.7349, 0, 0.25]], "relaxed_in": "r²SCAN+rVV10", "starting_structure": "a calculated one from the Materials Project"}, "ground_state": {"method": "r²SCAN+rVV10", "program": "dft", "energy_above_hull_meV_per_atom": 46, "magnetic_order": "none"}, "notes_on_the_results": {"notes": ["The free electrons' plasma energy is 2.74 eV (2.4 across c and 3.3 along c). The plasmon is given for light polarised along c, where the crystal conducts best. That polarisation's ε₁ first rises through zero at 1.33 eV, but with an ε₂ of 23 that is too damped to count as a plasmon. The lowest zero that is sharp, or has little loss, is the plasmon at 13.40 eV.", "Up to 8 eV, the mean ε₂ of the transitions between bands has a local peak of 20 at 2.1 eV. For light polarised along c, the ε₂ of the transitions between bands is already over 1 at 0.3 eV, the lowest energy that is looked at, so no onset is given. A clear window, in which it stays under 1 just above the plasmon, is looked for only where the plasmon lies under 5 eV.", "At 633 nm, by axis, ε is 11 + 20i across c and −1.7 + 19i along c. Depending on the polarisation, it reflects 49% across c and 54% along c, a contrast of 6 points by the unrounded values.", "Between 0.5 and 5 eV, a small sphere of it in water absorbs with its most prominent peak at 1.08 eV, where its cross-section for each volume is 7.8 μm² per μm³ and ε is −0.74 + 12i for the polarisation that absorbs most. By 5 eV that cross-section has risen further, to 68. The sphere's plasmon needs ε₁ near −3.5 and a small ε₂.", "From 2.30 eV to 3.14 eV, ε₁ is negative for one polarisation and positive for another, and that is the widest of several such stretches. But to count as hyperbolic it has to be larger in size than ε₂ in both, and no such range is 0.05 eV wide. Within that stretch it comes nearest at 2.55 eV, where ε is 4.7 + 20i across c and −3.8 + 16i along c."]}, "run_times": {"this_property": ["r²SCAN+rVV10 single point with independent-particle optics (18 atoms, 175 k-points, 218 empty bands): 75 min on 16 vCPUs (AMD EPYC)."]}}